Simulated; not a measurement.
{"formula": "Pm2O3", "space_group": "P-3m1", "property": "elastic stiffness", "method": {"name": "r²SCAN, from the stresses under strains of about 1% with the atoms relaxed, at 0 K", "program": "our DFT code", "known_error": "In our tests of r²SCAN on semiconductors and insulators without moments, the bulk modulus was typically 6% from the measured one (167 crystals), and the shear modulus 4%, mostly too high (57)."}, "notes": ["The constants are the independent ones, in Voigt's notation, with x along a and y in the plane of a and b.", "The first three moduli are a polycrystal's, as Hill's means of Reuss's and Voigt's bounds, and they give the sound speeds and the Debye temperature. The hydrostatic bulk modulus is a single crystal's, in the limit of zero pressure. The minimum conductivity is Cahill's estimate of what vibrations alone would carry in the same solid fully disordered, at high temperature, and isn't the crystal's.", "An elastically stable crystal can still have unstable vibrations.", "With 4f held in the core, any softening from those electrons' order or their response to a strain is left out. In our tests on 19 such crystals of trivalent lanthanides, eight of them elements, the bulk modulus was typically 4% from the measured one.", "The remaining notes are on the crystal's structure and ground state.", "A real form can lie above another if it is made at high pressure or temperature. DFT can also misrank two forms, as r²SCAN puts rutile above anatase, and hcp Co above bcc.", "Pm is calculated as trivalent, with its 4f electrons held in the core, so their moment and levels are left out. Its PAW file is pslibrary's, regenerated with an added f projector that was set by agreement with VASP.", "The gap in r²SCAN is usually too narrow, but the 4f levels that are left out, above all Pr's and Tb's, can really lie inside a wide gap, and make the real one narrower still."], "caution": "Some of these results are doubtful; see the notes after them.", "structure": {"cell": {"a": 3.812, "c": 5.983}, "sites": [["Pm", "2d", "1/3", "2/3", 0.2481], ["O", "1a", 0, 0, 0], ["O", "2d", "1/3", "2/3", 0.6455]], "relaxed_in": "r²SCAN", "starting_structure": "a calculated one from the Materials Project"}, "values": {"bulk_modulus_GPa": 140, "shear_modulus_GPa": 49.2, "young_modulus_GPa": 132, "poisson_ratio": 0.34, "elastically_stable": true, "elastic_constants_GPa": {"C11": 241, "C12": 141, "C13": 95.8, "C33": 160, "C44": 77.0, "C14": 40.4}, "density_g_per_cm3": 7.45, "hydrostatic_bulk_modulus_GPa": 134, "bulk_modulus_bounds_GPa": [134, 145], "shear_modulus_bounds_GPa": [37.1, 61.4], "universal_anisotropy_index": 3.4, "bulk_over_shear_modulus": 2.83, "young_moduli_along_x_y_z_GPa": [95.0, 95.0, 112], "linear_compressibilities_along_x_y_z_per_TPa": [1.5, 1.5, 4.46], "longitudinal_sound_speed_km_per_s": 5.25, "transverse_sound_speed_km_per_s": 2.57, "mean_sound_speed_km_per_s": 2.89, "debye_temperature_K": 348, "minimum_lattice_thermal_conductivity_W_per_m_K": 0.95}, "measured": ["Measured: density 7.53 g/cm³ (hexagonal).", "Measured: density 7.49 g/cm³ (A-form (hexagonal))."], "ground_state": {"method": "r²SCAN", "program": "our DFT code", "energy_above_hull_meV_per_atom": 11, "magnetic_order_without_4f_moments": "none"}, "notes_on_the_results": {"notes": ["The crystal is so anisotropic that its polycrystal's shear modulus, and what follows from that, is only a rough guide.", "The remaining notes are on the crystal's structure and ground state.", "The crystal lies 11 meV per atom above another structure of this formula, one from the Materials Project in space group Ia-3."]}, "run_times": {"this_property": ["Our DFT code, r²SCAN relaxation in a fixed cell for the elastic constants, 4 runs (5 atoms, 288 k-points): from 18 s (3 steps) to 20 s (4 steps) on 4 vCPUs (Intel Xeon), summing to 76 s."]}}